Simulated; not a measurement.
{"formula": "RbPuO3", "space_group": "Pm-3m", "property": "relaxed structure and formation energy", "method": {"name": "r²SCAN+U (U = 1 eV on Pu)", "program": "dft", "known_error": "On 18 oxides and halides of Np and Pu in our tests, each left out of the fit of its elements' energies, it missed measured formation enthalpies by 0.04 eV per atom on average, but, partly against estimated enthalpies, it put some halides 0.05 to 0.27 too low."}, "notes": ["A learned potential took the relaxation's first steps, and DFT finished it. No distortion of lower symmetry was looked for, except any that an order of spins or orbitals brings, so the crystal may be unstable against one.", "The values with spin–orbit coupling rest on a further run, with no atom moved and the spins started along c. All the others leave it out.", "The hull is built from a list of measured and predicted phases of these elements, in the same method. Most of those were relaxed by a learned potential and then loosely by DFT, which in a few left the potential's cell as it was.", "The energies of the metals with a U, and of O₂, F₂ and Cl₂, each have a shift that is fitted to measured formation enthalpies.", "The density takes Pu's mass number as 244.", "The formation energy is relative to bcc Rb, Pu's fitted energy and O₂'s fitted energy.", "The relaxed crystal is itself among the listed phases, one from the Materials Project.", "The moments on plutonium are the spins alone, without the orbital moment, which opposes the spin and is usually as large or larger. The real moments on plutonium, and their order, may be quite different, or they may vanish.", "Plutonium has no stable isotope, so this crystal is radioactive.", "Its gap is called direct or indirect in the zone of the magnetic cell, which is twice as large as the crystal's primitive cell and folds its bands.", "The formation energy isn't corrected for spin–orbit coupling.", "In our tests on NpO₂ and PuO₂, the gap in r²SCAN+U was 0.9 to 1.4 eV too narrow (against the measured gaps in McCleskey et al., J. Appl. Phys. 113, 013515, 2013).", "With spin–orbit coupling a gap in r²SCAN+U is usually too narrow, so it needn't be nearer the real one than the gap without.", "r²SCAN+U can choose the wrong magnetic order, or give one to a crystal that really has none."], "caution": "Some of these results are doubtful; see the notes after them.", "values": {"formation_energy_eV_per_atom": -2.747, "energy_above_hull_meV_per_atom": 45, "band_gap_eV": 1.56, "gap_is_direct": false, "least_direct_gap_eV": 1.66, "density_g_per_cm3": 7.9, "volume_Å3_per_atom": 15.86, "magnetic_order": "antiferromagnetic", "kind_of_order_is_decided_in_this_method": true, "net_moment_μB_per_formula_unit": 0.0, "band_gap_with_spin_orbit_eV": 1.43, "dimensions_of_bonding": 3, "is_polar": false, "nearest_neighbours_Å": {"Pu–O": 2.15, "Rb–O": 3.04}, "neighbours": {"Rb": "12 O at 3.04 Å [RbO₁₂ cuboctahedron]", "Pu": "6 O at 2.15 Å [PuO₆ octahedron]", "O": "2 Pu at 2.15 Å (180° apart) and 4 Rb at 3.04 Å"}, "shortest_distances_of_other_pairs_Å": {"Rb–Pu": 3.72}, "lowest_mixture_of_other_formulas": [{"formula": "Rb2PuO4", "space_group": "I4/mmm", "share_of_atoms": 0.7, "formation_energy_eV_per_atom": -2.441, "structure_is_from": "the Materials Project"}, {"formula": "PuO2", "space_group": "Fm-3m", "share_of_atoms": 0.3, "formation_energy_eV_per_atom": -3.613, "structure_is_from": "the Materials Project"}], "energy_above_that_mixture_meV_per_atom": 45}, "structure": {"cell": {"a": 4.297}, "sites": [["Rb", "1a", 0, 0, 0], ["Pu", "1b", 0.5, 0.5, 0.5], ["O", "3c", 0, 0.5, 0.5]], "relaxed_in": "r²SCAN+U (U = 1 eV on Pu)", "before_relaxation": {"source": "a calculated one from the Materials Project", "space_group": "Pm-3m", "cell": {"a": 4.283}, "sites": [["Rb", "1a", 0, 0, 0], ["Pu", "1b", 0.5, 0.5, 0.5], ["O", "3c", 0, 0.5, 0.5]]}}, "notes_on_the_results": {"notes": ["Through its 6 O, Pu shares corners with 6 Pu (Pu–O–Pu 180°). That count leaves out Rb.", "Another structure of this formula, one from OQMD in space group P4/mbm, lies 2 meV per atom above the crystal, which counts as a tie, and its volume is about 2% larger.", "Occupations of the f shells' natural orbitals, out of 1 for each spin, with U = 1 eV on Pu: Pu, majority 0.98 × 3, 0.31 × 3, 0.00 and minority 0.19 × 3, 0.08 × 3, 0.00. These 5f orbitals are found without spin–orbit coupling, which would mix them, so the real states are combinations of them.", "The electrons with a U may settle in several states, and this is the lowest that a search found in this cell."]}, "run_times": {"relaxation_and_ground_state": ["r²SCAN+U single point, 13 runs: from 4 s (5 atoms, 108 k-points, spin-polarised) to 46 s (10 atoms, 128 k-points, spin-polarised, light settings) on 4 vCPUs (Intel Xeon), summing to 2.8 min.", "r²SCAN+U search for the lowest filling of the orbitals, 2 runs (spin-polarised, light settings): 7 s (10 atoms, 16 k-points) and 46 s (5 atoms, 32 k-points) on 4 vCPUs (Intel Xeon).", "r²SCAN+U relaxation (5 atoms, 256 k-points, spin-polarised, 5 steps): 20 s on 4 vCPUs (Intel Xeon).", "r²SCAN+U single point with band energies, 4 runs (10 atoms, spin-polarised): from 12 s (4×4×4 k-mesh, bands at 8 k-points) to 21 s (6×6×6 k-mesh, bands at 32 k-points) on 4 vCPUs (Intel Xeon), summing to 72 s.", "r²SCAN+U+SOC single point with band energies (10 atoms, 4×4×4 k-mesh, bands at 8 k-points): 89 s on 4 vCPUs (Intel Xeon).", "r²SCAN+U+SOC single point with band energies (10 atoms, 4×4×4 k-mesh, with a search for the band edges over many further k-points): 72 s on 16 vCPUs (Intel Xeon).", "Together these used 46 vCPU-minutes."]}}